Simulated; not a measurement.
{"formula": "In2SnAs3", "space_group": "Imm2", "property": "plasma frequency and Fermi velocity", "method": {"name": "r²SCAN+rVV10", "program": "The DFT code and BoltzTraP2 26.3.1", "known_error": "In our tests on 28 metals, its plasma frequencies missed the measured ones by 13% in the median and were mostly too high, most of all in the magnets Fe and FeSn, at 1.7 and 2.6 times the measured."}, "notes": ["BoltzTraP2 interpolated the bands from 202 irreducible k-points. The sums over the Fermi surface are at 300 K, without spin–orbit coupling. The plasma frequency is Drude's, unscreened. All electrons are taken to have one mean free path λ, which isn't calculated. Correlations that make electrons heavier are left out."], "values": {"plasma_frequency_eV": 3.61, "rms_fermi_velocity_1e5_m_per_s": 8.46, "resistivity_times_mean_free_path_1e-16_ohm_m2": 34.1, "lowest_plasma_frequency_eV": 1.34, "highest_plasma_frequency_eV": 5.84, "resistivity_times_mean_free_path_along_best_axis_1e-16_ohm_m2": 14.2, "resistivity_times_mean_free_path_along_worst_axis_1e-16_ohm_m2": 148}, "structure": {"cell": {"a": 4.795, "b": 12.655, "c": 5.628}, "sites": [["In", "4d", 0, 0.3348, 0], ["Sn", "2a", 0, 0, 0.0156], ["As", "2b", 0, 0.5, 0.7109], ["As", "4d", 0, 0.1647, 0.7245]], "relaxed_in": "r²SCAN+rVV10", "starting_structure": "a calculated one from the Alexandria database"}, "ground_state": {"method": "r²SCAN+rVV10", "program": "dft", "energy_above_hull_meV_per_atom": 96, "magnetic_order": "none"}, "notes_on_the_results": {"notes": ["The plasma frequency is 5.84 eV along a, 1.80 along c and 1.34 along b, with a root mean square of 3.61. On their own k-mesh, these sums have 0.20 states per eV and atom at the Fermi level.", "The resistivity times λ is 14.2 × 10⁻¹⁶ Ω m² along a, 92.0 along c and 148 along b, with a harmonic mean of 34.1."]}, "run_times": {"this_property": ["r²SCAN+rVV10 single point with band energies (6 atoms, 256 k-points, bands at 93 k-points): 20 s on 4 vCPUs (AMD EPYC).", "r²SCAN+rVV10 single point with band energies, 2 runs (6 atoms, 256 k-points): 12 s (bands at 202 k-points) and 15 s (bands at 320 k-points) on 16 vCPUs (AMD EPYC).", "BoltzTraP2, band interpolation and Boltzmann transport, 2 runs (6 atoms, 3 bands): 4 s (93 irreducible k-points) and 5 s (202 irreducible k-points) on 4 vCPUs (AMD EPYC).", "Together these used 9.1 vCPU-minutes."]}}